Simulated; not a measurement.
{"formula": "Mg6PtGa", "space_group": "I4/mmm", "property": "plasma frequency and Fermi velocity", "method": {"name": "r²SCAN", "program": "The DFT code and BoltzTraP2 26.3.1", "known_error": "In our tests on 28 metals, its plasma frequencies missed the measured ones by 13% in the median and were mostly too high, most of all in the magnets Fe and FeSn, at 1.7 and 2.6 times the measured."}, "notes": ["BoltzTraP2 interpolated the bands from 2208 irreducible k-points. The sums over the Fermi surface are at 300 K, without spin–orbit coupling. The plasma frequency is Drude's, unscreened. All electrons are taken to have one mean free path λ, which isn't calculated. Correlations that make electrons heavier are left out."], "structure": {"cell": {"a": 4.705, "c": 13.943}, "sites": [["Mg", "4e", 0, 0, 0.2446], ["Mg", "8g", 0, 0.5, 0.1073], ["Pt", "2a", 0, 0, 0], ["Ga", "2b", 0, 0, 0.5]], "relaxed_in": "r²SCAN", "starting_structure": "a calculated one from the Alexandria database"}, "values": {"plasma_frequency_eV": 6.35, "rms_fermi_velocity_1e5_m_per_s": 10.1, "resistivity_times_mean_free_path_1e-16_ohm_m2": 13.0, "lowest_plasma_frequency_eV": 4.62, "highest_plasma_frequency_eV": 7.06, "resistivity_times_mean_free_path_along_best_axis_1e-16_ohm_m2": 10.9, "resistivity_times_mean_free_path_along_worst_axis_1e-16_ohm_m2": 21.0}, "ground_state": {"method": "r²SCAN", "program": "dft", "energy_above_hull_meV_per_atom": 99, "magnetic_order": "none"}, "notes_on_the_results": {"notes": ["The plasma frequency is 7.06 eV in the ab plane and 4.62 along c, with a root mean square of 6.35. On their own k-mesh, these sums have 0.29 states per eV and atom at the Fermi level.", "The resistivity times λ is 10.9 × 10⁻¹⁶ Ω m² in the ab plane and 21.0 along c, with a harmonic mean of 13.0."]}, "run_times": {"this_property": ["r²SCAN single point with band energies, 2 runs (8 atoms, 288 k-points): 10 s (bands at 60 k-points) and 15 s (bands at 153 k-points) on 4 vCPUs (Intel Xeon).", "r²SCAN single point with band energies, 7 runs (8 atoms, 288 k-points): from 6 s (bands at 320 k-points) to 54 s (bands at 2,208 k-points) on 16 vCPUs, summing to 2.4 min.", "BoltzTraP2, band interpolation and Boltzmann transport, 5 runs (8 atoms, 5 bands): from 10 s (338 irreducible k-points) to 51 s (2,208 irreducible k-points) on 4 vCPUs (AMD EPYC), summing to 1.7 min.", "Together these used 46 vCPU-minutes."]}}